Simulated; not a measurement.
{"formula": "TlAc2CoO6", "space_group": "P4mm", "property": "orbital make-up of the electronic states", "method": {"name": "r²SCAN+U (U = 2.3 eV on Co), with Löwdin's projections of the states", "program": "our DFT code", "known_error": "In our tests on eleven compounds of Cr to Ni, VASP's U, which acts on other orbitals than our DFT code's, gave the d states 1 to 9 points more of the valence edge, in one made the lowest empty state another band's, and moved the d states' centre up by up to 0.4 eV and the anion's p down by up to 0.6 in the five where those were compared, while another choice of orbitals often changes a share by 10 to 60% of itself."}, "notes": ["Our DFT code projects the states on free atoms' orbitals, made orthogonal by Löwdin's method, and our own script averages over energy, so counts and shares are approximate.", "A shell's centre is the mean energy of the middle 80% of its filled states, over all its element's atoms, and its marks are the means around their 10% and 90% points. Its count includes its share of the bonds, so a formally empty shell has one too.", "What a shell has below the lowest energy that is counted, as in the 2s bands of N, O and F, is left out, so its count can be short.", "Energies are from the valence-band top, and states are counted down to −12 eV, or −17 for Tl 6s. A shell may have gaps between its marks, so its centre is a mean and needn't be a level. Weight in a distant band can pull a mark far out, and the centre too.", "The U lowers the filled states of the shell that it acts on and raises the empty ones, so these figures depend on its size.", "The shares of the highest filled and the lowest empty state are means over any states that are degenerate with them. Those within 0.3 eV can differ, since a flatter band nearby can outweigh that state.", "The rest of the states lies in shells that aren't named, such as most elements' outer s, or in no orbital, as between the atoms. Most metals' empty p shells aren't projected on, so their neighbours' counts and shares take in part of that weight.", "The d shell of Ac is wide enough to take in part of the neighbours' states, so its weight in the filled states can be too high.", "The f shell of Ac is empty in the free atom, so its count is mixed in from other states, and its weight in the filled states depends much on the projection.", "These states are calculated without spin–orbit coupling, which would split Tl 6p.", "The remaining notes are on the crystal's structure and ground state.", "In our tests on oxides, the gap in r²SCAN with a U missed measured ones by 0.5 eV on average, and was about as often too wide as too narrow.", "r²SCAN+U can choose the wrong magnetic order, or give one to a crystal that really has none."], "caution": "The crystal's structure or ground state is in some doubt; see the notes after the results.", "structure": {"cell": {"a": 5.626, "c": 4.879}, "sites": [["Tl", "1a", 0, 0, 0], ["Co", "1b", 0.5, 0.5, -0.0004], ["Ac", "2c", 0.5, 0, 0.4486], ["O", "1a", 0, 0, 0.5624], ["O", "1b", 0.5, 0.5, 0.633], ["O", "4d", 0.2647, 0.2647, 0.1392]], "relaxed_in": "r²SCAN+U (U = 2.3 eV on Co)", "starting_structure": "a calculated one from the Alexandria database"}, "values": {"filled_shells": {"Tl 6s": {"electrons_per_atom": 0.7, "centre_eV": -5.86, "lower_mark_eV": -6.9, "upper_mark_eV": -3.2}, "Tl 6p": {"electrons_per_atom": 0.7, "centre_eV": -3.22, "lower_mark_eV": -4.9, "upper_mark_eV": -1.7}, "Co 3d": {"electrons_per_atom": 6.8, "centre_eV": -4.36, "lower_mark_eV": -6.5, "upper_mark_eV": -0.9}, "Ac 6d": {"electrons_per_atom": 1.1, "centre_eV": -2.84, "lower_mark_eV": -5.4, "upper_mark_eV": -1.3}, "Ac 5f": {"electrons_per_atom": 0.4, "centre_eV": -2.65, "lower_mark_eV": -5.7, "upper_mark_eV": -1.1}, "O 2p": {"electrons_per_atom": 4.8, "centre_eV": -2.29, "lower_mark_eV": -4.7, "upper_mark_eV": -0.9}}, "shares_within_0.3_eV_of_the_valence_band_top_percent": {"O 2p": 74, "Co 3d": 16, "Ac 6d": 2, "Tl 6p": 1, "Tl 6s": 1, "Ac 5f": 1, "the rest": 6}, "shares_within_0.3_eV_of_the_conduction_band_bottom_percent": {"Co 3d": 50, "O 2p": 22, "Tl 6s": 15, "Ac 6d": 2, "Ac 5f": 1, "the rest": 11}, "shares_of_the_highest_filled_state_percent": {"O 2p": 77, "Co 3d": 15, "Tl 6p": 2, "the rest": 6}, "shares_of_the_lowest_empty_state_percent": {"Tl 6s": 29, "O 2p": 22, "Co 3d": 13, "Ac 5f": 1, "the rest": 34}}, "ground_state": {"method": "r²SCAN+U", "program": "our DFT code", "energy_above_hull_meV_per_atom": 126, "magnetic_order": "antiferromagnetic", "kind_of_order_is_decided_in_this_method": false}, "notes_on_the_results": {"notes": ["The remaining notes are on the crystal's structure and ground state.", "The electrons with a U may settle in several states, and this is the lowest that a search found in this cell."]}, "run_times": {"this_property": ["Our DFT code, r²SCAN+U single point with density of states (20 atoms, 80 k-points, 588-point k-mesh for the density of states, spin-polarised): 3.6 min on 16 vCPUs (Intel Xeon)."]}}